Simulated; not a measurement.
{"step": "tmeda* → CH3N(CH3)CH2CHN(CH3)CH3* + H*", "abbreviations": {"tmeda": "tetramethylethylenediamine, C6H16N2"}, "face": "δ-Ni₂Si(100)", "about": "Part of a network of reactions for the thermal atomic layer deposition of Ni2Si on itself. The slab was cut from the crystal at rev-vdW-DF2's lattice (a = 5.016, b = 3.715, c = 7.040 Å), and is 6.9 Å thick, with its lowest 44% of atoms held and Ni outermost. In rev-vdW-DF2 it had the lowest surface energy, by only 1 to 3%, of 57 endings of 9 low-index faces that aren't polar, each in its smallest cell, at chemical potentials midway between those of the film's equilibria with its two neighbouring solids. In rev-vdW-DF2's tests of this slab with Cl, CO and an adatom, a finer k-mesh than the energies' moved an energy of adsorption by up to 0.007 eV (0.5%), a wider cell (where the site was the same) by 0.009 eV (0.7%), and more held layers by 0.07 eV (5.0%), where the percentages are of those energies' mean size. The film is taken to be this form of the crystal, though it may grow in another, or be amorphous.", "method": "Plane-wave PAW DFT in our DFT code. rev-vdW-DF2 made the structures and vibrations, from starts that learned potentials proposed, and r²SCAN+rVV10, optB88-vdW and RPBE are single points on those structures. optB88-vdW is close kin to rev-vdW-DF2, so their agreement shows little, and RPBE has no dispersion, so it binds large fragments too weakly. A star marks what is adsorbed. Each fragment is alone in its cell on a clean face, where a film that grows is crowded and rough. Energies are electronic, with no zero-point energy unless they say so. The slab is Ni48Si24, with its lowest 32 atoms held, in a cell of 1.05 nm² by 25 Å, with a dipole correction. Its k-mesh is 2×2 shifted for structures and 3×3 for energies, which are extrapolated from a Gaussian smearing of 0.2 eV. Each energy had a search for lower electronic states. rev-vdW-DF2's also tested for a magnet, and the other methods have spin only where it found one. Wavenumbers are with the slab held still, so by the reduced mass the stretch of a bond to one of its atoms is too low, by up to about half where that atom is much the lighter. Reactants and products are each at their lowest found, and apart, from runs that aren't among those timed here. Free molecules and solids were relaxed in rev-vdW-DF2 too, in cells and meshes of their own, and each method has one cutoff for them and the slab. Atoms count as bonded within 1.22 times the sum of their covalent radii plus 0.1 Å, and hollows of different stacking aren't told apart.", "search": "The learned potential PET-MAD began 18 scans and 40 guesses with the bonds half made, and refined the lowest, which it also tried at 24 other places. Another learned potential climbed from 32 copies of the lowest tops. DFT tried 3 of the lowest paths, and a lower one may exist. Moves between sites and conformers are taken to be faster than the step. One calculator jumped between all these structures, which is the likely cause of any warning on its trajectory's energy.", "known_errors": ["Against 15 barriers of small molecules on Ru, Rh, Ir and NiAl, derived from measurements (three are those of functionals that match molecular beams, one of them RPBE), the mean absolute error was 0.41 eV (46% of the mean size) in rev-vdW-DF2, 0.50 (55%) in r²SCAN+rVV10, 0.35 (39%) in optB88-vdW and 0.16 (18%) in RPBE. On average rev-vdW-DF2 put the 7 from the gas 0.56 eV (77%) too low, the 5 splittings on the surface 0.29 eV (31%) too low and the 3 recombinations 0.28 eV (22%) too high. In rev-vdW-DF2, 29 differences between them of over 0.2 eV (0.87 on average) were 58% off, and 86% had the right sign. So rev-vdW-DF2 missed our pass mark (0.2 eV and 25%, with differences under 50% off and 85% right in sign). RPBE met it. Trends between faces are barely tested. No measured case had a halogen, a precursor or a large ligand, or was on Mo or a silicide.", "A random 162 steps were searched again on PET-MAD alone, about three times as hard and from another seed. In rev-vdW-DF2 its top was over 0.1 eV lower (about 14% of a typical barrier) in 24, and that much higher in 11. Only 10 of the lower ones were converged saddles that lead to the products, and those were at most 0.5 eV lower.", "As a test of the program alone, VASP made r²SCAN+rVV10 single points on the same structures for 1099 steps of smaller fragments without spin. Its barriers differed from our DFT code's by a mean 0.004 eV (0.6% of their mean size), and by at most 0.03."], "outcome": "The top is a saddle that was converged on DFT's forces, with a negative curvature along its mode. DFT relaxations from its two sides gave the structures before and after it. Those could stop at 0.05 eV/Å, so either may be a shelf and no true minimum.", "top_above_the_reactants_eV": {"rev-vdW-DF2": 1.18, "r²SCAN+rVV10": 1.16, "optB88-vdW": 1.34, "RPBE": 1.32, "range": "0.18 eV, 14% of their mean size (0.18 eV without RPBE)"}, "top_above_the_free_molecule_eV": {"rev-vdW-DF2": -1.29, "r²SCAN+rVV10": -1.65, "optB88-vdW": -1.22, "RPBE": 0.55, "range": "2.20 eV, 187% of their mean size (0.43 eV without RPBE)", "signs": "differ, but only by RPBE's"}, "reaction_energy_eV": {"rev-vdW-DF2": 0.39, "r²SCAN+rVV10": 0.36, "optB88-vdW": 0.49, "RPBE": 0.48, "range": "0.13 eV, 30% of their mean size (0.13 eV without RPBE)", "signs": "agree"}, "rates": {"about": "By transition-state theory, at kT/h over the highest in free energy of the top and the two sides, with no tunnelling, diffusion or count of equivalent paths. Where two fragments meet, a constant is per site, and is to be multiplied by both coverages. The adsorbate's atoms vibrate harmonically on a rigid slab, with imaginary modes and those under 50 cm⁻¹ raised to that, which understates the entropy of what is loosely bound.", "°C": [200, 300, 400], "forward": {"rev-vdW-DF2_zero_point_change_to_the_top_eV": -0.21, "rev-vdW-DF2_prefactor_over_the_top_at_300_°C_per_s": "1.7e+13", "log10_rate_constant_per_s": {"rev-vdW-DF2": [2.7, 4.7, 6.0], "r²SCAN+rVV10": [3.0, 4.8, 6.2], "optB88-vdW": [1.1, 3.3, 4.9], "RPBE": [1.3, 3.5, 5.0], "range": [1.9, 1.5, 1.3], "range_without_RPBE": [1.9, 1.5, 1.3]}}, "backward": {"rev-vdW-DF2_zero_point_change_to_the_top_eV": -0.03, "rev-vdW-DF2_prefactor_over_the_top_at_300_°C_per_s": "9.6e+12", "log10_rate_constant_per_s": {"rev-vdW-DF2": [4.8, 6.3, 7.3], "r²SCAN+rVV10": [4.7, 6.2, 7.2], "optB88-vdW": [4.3, 5.9, 6.9], "RPBE": [4.3, 5.9, 7.0], "range": [0.5, 0.4, 0.4], "range_without_RPBE": [0.5, 0.4, 0.4]}}, "from_the_gas": {"about": "Of an ideal gas that is trapped at every collision, and then either leaves or takes this step, on 15 sites a nm².", "collisions_per_site_and_s_at_10_Pa": [7500.0, 6800.0, 6300.0], "log10_chance_per_collision": {"rev-vdW-DF2": [0.0, 0.0, 0.0], "r²SCAN+rVV10": [0.0, 0.0, 0.0], "optB88-vdW": [0.0, 0.0, 0.0], "RPBE": [-11.2, -10.2, -9.5], "range": [11.2, 10.2, 9.5], "range_without_RPBE": [0.0, 0.0, 0.0]}}}, "in_rev-vdW-DF2": {"apart": {"tmeda*": "N to 1 Ni (×2)", "CH3N(CH3)CH2CHN(CH3)CH3*": "N to 1 Ni (×2); C to 1 Ni", "H*": "H to 2 Ni"}, "along_the_path": {"before": {"eV_against_the_top_on_the_structures_mesh": -1.21, "parting_C13–H14_Å": 1.1, "bonded": "N to 1 Ni (×2)"}, "top": {"eV_against_the_top_on_the_structures_mesh": 0.0, "parting_C13–H14_Å": 1.54, "bonded": "N to 1 Ni (×2); C to 1 Ni; H to 1 Ni"}, "after": {"eV_against_the_top_on_the_structures_mesh": -0.19, "parting_C13–H14_Å": 2.14, "bonded": "N to 1 Ni (×2); C to 1 Ni; H to 3 Ni"}}, "at_the_top": {"bonds_to_the_slab_Å": {"N5–Ni(s)": [2.07], "C13–Ni(s)": [2.03], "H14–Ni(s)": [1.61], "N16–Ni(s)": [2.02]}, "own_bonds_Å": {"C1–N5": 1.49, "N5–C6": 1.48, "N5–C10": 1.48, "C10–C13": 1.52, "C13–N16": 1.44, "N16–C17": 1.47, "N16–C21": 1.47}, "bader_charge_e": 0.13, "bader_charges_e": {"C1": 0.28, "N5": -0.92, "C6": 0.29, "C10": 0.31, "C13": 0.22, "N16": -0.98, "C17": 0.31, "C21": 0.31}, "work_function_eV": {"clean": 4.95, "with_it": 3.02}, "d_band_centre_of_the_bonded_atoms_when_clean_eV": -1.34, "largest_move_of_a_slab_atom_Å": 0.36, "wavenumbers_cm-1": "838i 54 61 88 135 169 173 186 211 222 242 270 299 324 330 344 382 437 454 483 498 518 622 802 849 931 971 999 1001 1020 1053 1079 1085 1099 1123 1139 1153 1191 1222 1258 1268 1315 1363 1385 1389 1398 1408 1413 1418 1422 1423 1428 1435 1439 1441 1448 1453 2825 2870 2876 2886 2892 2965 2980 2987 2996 2999 3008 3026 3031 3034 3044", "structure_Å": "C1 0.00 0.00 2.67; H2 0.84 0.56 2.23; H3 0.10 -0.02 3.78; H4 -0.94 0.50 2.40; N5 -0.01 -1.38 2.13; C6 -1.15 -2.10 2.74; H7 -1.23 -3.12 2.34; H8 -2.08 -1.57 2.49; H9 -1.03 -2.15 3.85; C10 1.28 -2.01 2.49; H11 2.07 -1.35 2.09; H12 1.37 -2.04 3.60; C13 1.45 -3.41 1.94; H14 0.88 -3.19 0.53; H15 0.65 -4.11 2.25; N16 2.74 -4.03 2.11; C17 2.73 -5.41 2.63; H18 2.66 -5.40 3.73; H19 1.88 -5.96 2.20; H20 3.66 -5.92 2.31; C21 3.86 -3.26 2.66; H22 3.75 -3.13 3.75; H23 3.94 -2.28 2.16; H24 4.79 -3.81 2.44; Ni(s) -0.22 -1.30 0.07; Ni(s) 2.32 -3.82 0.15"}}, "notes": ["No barrier was sought between the gas and its adsorbed state."], "run_times": ["a search for a fragment's poses with the learned potential PET-MAD (96 atoms): 759 s on 16 vCPUs (Intel Xeon).", "a search for a step's saddles with the learned potential PET-MAD (96 atoms): 975 s on 16 vCPUs (Intel Xeon).", "rev-vdW-DF2 search for a saddle and its ends in our DFT code, with the learned potential PET-MAD choosing the steps (96 atoms): 1,018 s on 16 vCPUs (Intel Xeon).", "rev-vdW-DF2 relaxation of a slab in our DFT code (72 atoms): 23 s on 16 vCPUs (AMD EPYC).", "rev-vdW-DF2 single point on a slab in our DFT code, with a search for lower electronic states, 3 runs (72 to 96 atoms): 17 to 397 s each on 16 vCPUs (AMD EPYC, Intel Xeon).", "r²SCAN+rVV10 single point on a slab in our DFT code, with a search for lower electronic states, 2 runs (72 to 96 atoms): 100 to 154 s each on 16 vCPUs (AMD EPYC).", "optB88-vdW single point on a slab in our DFT code, with a search for lower electronic states, 2 runs (72 to 96 atoms): 37 to 81 s each on 16 vCPUs (AMD EPYC, Intel Xeon).", "RPBE single point on a slab in our DFT code, with a search for lower electronic states, 2 runs (72 to 96 atoms): 30 to 42 s each on 16 vCPUs (AMD EPYC).", "searches for saddles and their ends with a learned potential, and not DFT (96 atoms): 9 s on one shared H100.", "rev-vdW-DF2 force constants of an adsorbate by finite differences in our DFT code, 4 runs (96 atoms): 546 to 2,518 s each on 16 vCPUs (AMD EPYC, Intel Xeon)."]}